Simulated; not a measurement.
{"formula": "Ra2AmB6O12", "space_group": "R-3", "property": "plasma frequency and Fermi velocity", "method": {"name": "r²SCAN", "program": "The DFT code and BoltzTraP2 26.3.1", "known_error": "In our tests on 28 metals, its plasma frequencies missed the measured ones by 13% in the median and were mostly too high, most of all in the magnets Fe and FeSn, at 1.7 and 2.6 times the measured."}, "notes": ["BoltzTraP2 interpolated the bands from 336 irreducible k-points. The sums over the Fermi surface are at 300 K, without spin–orbit coupling. The plasma frequency is Drude's, unscreened. All electrons are taken to have one mean free path λ, which isn't calculated. Correlations that make electrons heavier are left out.", "In reality an actinide's 5f bands are much changed by spin–orbit coupling and by correlation, which are left out, so these figures are only a rough guide wherever those bands reach the Fermi level.", "These are the figures of the magnetic order that is given, and can change much with that order.", "The remaining notes are on the crystal's structure and ground state.", "Nearly all the compounds of Am and Ra from which the hull is built are copies of like elements' compounds, so a missing competing phase is likelier than usual.", "A partly filled 5f shell has several states in r²SCAN, and a calculation can end in one that is up to 0.1 eV per atom above the lowest, with another gap and another ranking of the magnetic orders. In our tests against measurement, r²SCAN bound trivalent americium too weakly, by about 0.8 eV for each Am atom, and tetravalent by 0.4. So it can make americium divalent where it really isn't.", "The ground state's moments on americium are the spins alone, without the orbital moments that spin–orbit coupling brings. In trivalent americium, the usual kind, the orbital moment cancels the spin, so americium may really have no moment.", "r²SCAN can give a metal moments that are too large, or that the real one lacks, and can choose the wrong order."], "caution": "Some of these results are doubtful; see the notes after them.", "values": {"plasma_frequency_eV": 0.36, "rms_fermi_velocity_1e5_m_per_s": 1.45, "resistivity_times_mean_free_path_1e-16_ohm_m2": null, "lowest_plasma_frequency_eV": 0.33, "highest_plasma_frequency_eV": 0.4, "resistivity_times_mean_free_path_along_best_axis_1e-16_ohm_m2": 993, "resistivity_times_mean_free_path_along_worst_axis_1e-16_ohm_m2": null, "spin_polarisation_of_current_percent": 91}, "structure": {"cell": {"a": 7.341, "c": 18.615}, "sites": [["Ra", "6c", 0, 0, 0.2078], ["Am", "3a", 0, 0, 0], ["B", "18f", 0.0436, 0.2125, 0.581], ["O", "18f", 0.0053, 0.7462, 0.0902], ["O", "18f", 0.0418, 0.2054, 0.4169]], "relaxed_in": "r²SCAN", "starting_structure": "a guess, made by putting other elements into another crystal's structure, with its cell estimated from like compounds, by learned potentials and a fit to DFT's volumes"}, "ground_state": {"method": "r²SCAN", "program": "dft", "energy_above_hull_meV_per_atom": 17, "magnetic_order": "ferromagnetic", "kind_of_order_is_decided_in_this_method": false}, "notes_on_the_results": {"notes": ["The plasma frequency is 0.33 eV in the ab plane and 0.40 along c, with a root mean square of 0.36.", "The resistivity times λ is 1000 × 10⁻¹⁶ Ω m² in the ab plane and 993 along c, with a harmonic mean of 1000. A product of over 999 isn't given as a value, since it is only rough, and the k-mesh's noise can make it far too low.", "The mean plasma frequency is 0.35 eV for the majority spin and 0.07 eV for the minority spin, which add in squares. In these sums the two spins have 0.03 and 0.00 states per eV and atom. With one relaxation time, the current's spin polarisation is 91%, in favour of the majority spin.", "In this method it has few carriers, whose number rests on a slight overlap of the bands, so these figures are only rough.", "The remaining notes are on the crystal's structure and ground state.", "The magnetic order is undecided, since the lowest states are too close to rank with confidence. The spins lie 7.3 Å or more apart and hardly couple, so they would be paramagnetic at all but the lowest temperatures.", "r²SCAN puts the filled 5f levels of americium too high and the empty ones too low, which can close a gap, and then makes its magnetic order unreliable. Such salts are usually insulators, so the real crystal may well have a gap.", "Spin–orbit coupling takes the ground state's density of states at the Fermi level from 0.05 to 0.09 per eV per atom."]}, "run_times": {"this_property": ["r²SCAN single point with band energies, 5 runs (21 atoms, 7×7×7 k-mesh, spin-polarised): from 79 s (bands at 56 k-points) to 2.7 min (bands at 336 k-points) on 16 vCPUs (Intel Xeon), summing to 10 min.", "BoltzTraP2, band interpolation and Boltzmann transport, 3 runs (21 atoms, 9 bands): from 4 s (336 irreducible k-points) to 5 s (125 irreducible k-points) on 4 vCPUs, summing to 14 s.", "Together these used 2.7 vCPU-hours."]}}